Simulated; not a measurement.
{"step": "Ru(C2H5)Cl(CO)3* → RuCl(CO)3* + C2H5*", "face": "Ru(0001)", "about": "Part of a network of reactions for the thermal atomic layer deposition of Ru on itself. The slab was cut from the crystal at rev-vdW-DF2's lattice (a = 2.711, c = 4.276 Å), and is 6.4 Å thick, with its lowest 50% of atoms held. In rev-vdW-DF2's tests of this slab with Cl, CO and an adatom, a finer k-mesh than the energies' moved an energy of adsorption by up to 0.01 eV (0.5%), a wider cell (where the site was the same) by 0.01 eV (0.6%), and more held layers by 0.07 eV (3.3%), where the percentages are of those energies' mean size.", "method": "Plane-wave PAW DFT in our DFT code. rev-vdW-DF2 made the structures and vibrations, from starts that learned potentials proposed, and r²SCAN+rVV10, optB88-vdW and RPBE are single points on those structures. optB88-vdW is close kin to rev-vdW-DF2, so their agreement shows little, and RPBE has no dispersion, so it binds large fragments too weakly. A star marks what is adsorbed. Each fragment is alone in its cell on a clean face, where a film that grows is crowded and rough. Energies are electronic, with no zero-point energy unless they say so. The slab is Ru100, with its lowest 50 atoms held, in a cell of 1.59 nm² by 25 Å, with a dipole correction. Its k-mesh is 2×2 shifted for structures and 3×3 shifted for energies, which are extrapolated from a Gaussian smearing of 0.2 eV. Each energy had a search for lower electronic states. rev-vdW-DF2's also tested for a magnet, and the other methods have spin only where it found one. Wavenumbers are with the slab held still, so by the reduced mass the stretch of a bond to one of its atoms is too low, by up to about half where that atom is much the lighter. Reactants and products are each at their lowest found, and apart, from runs that aren't among those timed here. Atoms count as bonded within 1.22 times the sum of their covalent radii plus 0.1 Å, and hollows of different stacking aren't told apart.", "search": "The learned potential PET-MAD began 18 scans and 40 guesses with the bonds half made, and refined the lowest, which it also tried at 24 other places. Another learned potential climbed from 32 copies of the lowest tops. DFT tried 2 of the lowest paths, and a lower one may exist. Moves between sites and conformers are taken to be faster than the step. One calculator jumped between all these structures, which is the likely cause of any warning on its trajectory's energy.", "known_errors": ["Against 15 barriers of small molecules on Ru, Rh, Ir and NiAl, derived from measurements (three are those of functionals that match molecular beams, one of them RPBE), the mean absolute error was 0.41 eV (46% of the mean size) in rev-vdW-DF2, 0.50 (55%) in r²SCAN+rVV10, 0.35 (39%) in optB88-vdW and 0.16 (18%) in RPBE. On average rev-vdW-DF2 put the 7 from the gas 0.56 eV (77%) too low, the 5 splittings on the surface 0.29 eV (31%) too low and the 3 recombinations 0.28 eV (22%) too high. In rev-vdW-DF2, 29 differences between them of over 0.2 eV (0.87 on average) were 58% off, and 86% had the right sign. So rev-vdW-DF2 missed our pass mark (0.2 eV and 25%, with differences under 50% off and 85% right in sign). RPBE met it. Trends between faces are barely tested. No measured case had a halogen, a precursor or a large ligand, or was on Mo or a silicide.", "In all 26 whole reactions that were checked against tabulated enthalpies (of metal halides, carbonyls and RuO₄), all four methods put the way from the gaseous precursor to the film too far uphill, by a mean 1.6 to 1.9 eV a molecule (47% to 57% of the mean size). Their spread doesn't show this error, and how it's shared among the steps is unknown.", "A random 162 steps were searched again on PET-MAD alone, about three times as hard and from another seed. In rev-vdW-DF2 its top was over 0.1 eV lower (about 14% of a typical barrier) in 24, and that much higher in 11. Only 10 of the lower ones were converged saddles that lead to the products, and those were at most 0.5 eV lower.", "As a test of the program alone, VASP made r²SCAN+rVV10 single points on the same structures for 1099 steps of smaller fragments without spin. Its barriers differed from our DFT code's by a mean 0.004 eV (0.6% of their mean size), and by at most 0.03."], "outcome": "On the lowest proposed path DFT couldn't converge this step's saddle, so the barrier is only an estimate, which may be too high or too low. The top is no stationary point: DFT relaxed it with its reacting coordinates held where PET-MAD's path was highest, and with springs on any other bond within the adsorbate that was about to part. ", "reaction_energy_eV": {"rev-vdW-DF2": -0.71, "r²SCAN+rVV10": -0.84, "optB88-vdW": -0.58, "RPBE": -0.49, "range": "0.35 eV, 53% of their mean size (0.26 eV without RPBE)", "signs": "agree"}, "in_rev-vdW-DF2": {"apart": {"Ru(C2H5)Cl(CO)3*": "Ru to 3 Ru; C to 1 Ru (×2); C to 3 Ru; Cl to 1 Ru", "RuCl(CO)3*": "Ru to 3 Ru; C to 1 Ru (×2); C to 3 Ru; Cl to 1 Ru", "C2H5*": "C to 3 Ru; H to 1 Ru (×2)"}, "at_the_top": {"bonds_to_the_slab_Å": {"Ru1–Ru(s)": [2.55, 2.65, 2.71], "C9–Ru(s)": [2.04, 2.49], "O10–Ru(s)": [2.29], "C11–Ru(s)": [2.02, 2.11, 2.13], "C13–Ru(s)": [2.03], "Cl15–Ru(s)": [2.44]}, "own_bonds_Å": {"C2–C5": 1.47, "Ru1–C9": 1.94, "C9–O10": 1.23, "Ru1–O12": 2.23, "C11–O12": 1.25, "Ru1–C13": 2.06, "C13–O14": 1.18, "Ru1–Cl15": 2.53}, "bader_charge_e": -1.25, "bader_charges_e": {"Ru1": 0.64, "C2": -0.07, "C5": 0.03, "C9": 0.55, "O10": -1.1, "C11": 0.4, "O12": -1.07, "C13": 0.74, "O14": -1.09, "Cl15": -0.48}, "work_function_eV": {"clean": 5.29, "with_it": 5.09}, "d_band_centre_of_the_bonded_atoms_when_clean_eV": -1.46, "moment_of_the_cell_μB": 0.7, "largest_move_of_a_slab_atom_Å": 0.16, "wavenumbers_cm-1": "70i 46 54 66 92 95 105 109 128 150 164 176 192 195 205 223 242 269 288 317 361 366 377 388 405 457 463 521 642 796 920 1057 1159 1328 1399 1405 1407 1430 1502 1784 2874 2940 3012 3033 3136"}}, "notes": ["Whatever has over nine atoms other than H is in a wider cell than the rest. Each energy is taken against its own cell's clean slab."], "doubts": ["Some of these results are doubtful; see the notes after them."], "notes_on_the_results": {"doubts": ["Ru(C2H5)Cl(CO)3* has a ligand that touches its Ru only by another atom than the usual C, which is 2.72 Å away.", "RuCl(CO)3* has a ligand that touches its Ru only by another atom than the usual C, which is 2.65 Å away."]}, "run_times": ["a search for a fragment's poses with the learned potential PET-MAD (115 atoms): 1,087 s on 16 vCPUs (AMD EPYC).", "a search for a step's saddles with the learned potential PET-MAD (115 atoms): 5,469 s on 16 vCPUs (Intel Xeon).", "rev-vdW-DF2 search for a saddle and its ends in our DFT code, with the learned potential PET-MAD choosing the steps (115 atoms): 15,397 s on 16 vCPUs (AMD EPYC).", "rev-vdW-DF2 relaxation of a slab in our DFT code (100 atoms): 82 s on 16 vCPUs (AMD EPYC).", "rev-vdW-DF2 single point on a slab in our DFT code, with a search for lower electronic states, 2 runs (100 atoms): 47 to 779 s each on 16 vCPUs (AMD EPYC).", "r²SCAN+rVV10 single point on a slab in our DFT code, with a search for lower electronic states (100 atoms): 266 s on 16 vCPUs (AMD EPYC).", "optB88-vdW single point on a slab in our DFT code, with a search for lower electronic states (100 atoms): 78 s on 16 vCPUs (AMD EPYC).", "RPBE single point on a slab in our DFT code, with a search for lower electronic states (100 atoms): 54 s on 16 vCPUs (AMD EPYC).", "searches for saddles and their ends with a learned potential, and not DFT (115 atoms): 40 s on one shared H100.", "rev-vdW-DF2 single point on a slab in our DFT code, with a search for lower electronic states (115 atoms): 471 s on 32 vCPUs (AMD EPYC).", "r²SCAN+rVV10 single point on a slab in our DFT code, with a search for lower electronic states (115 atoms): 685 s on 32 vCPUs (Intel Xeon).", "optB88-vdW single point on a slab in our DFT code, with a search for lower electronic states (115 atoms): 385 s on 32 vCPUs (AMD EPYC).", "RPBE single point on a slab in our DFT code, with a search for lower electronic states (115 atoms): 532 s on 32 vCPUs (Intel Xeon).", "rev-vdW-DF2 force constants of an adsorbate by finite differences in our DFT code, 3 runs (115 atoms): 2,007 to 2,745 s each on 16 vCPUs (AMD EPYC, Intel Xeon)."]}